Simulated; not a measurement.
{"formula": "ZrNiSn", "space_group": "F-43m", "property": "relaxed structure and formation energy", "method": {"name": "r²SCAN", "program": "dft", "known_error": "On alloys and other crystals with few anions or none in our tests, it missed measured formation enthalpies by 0.05 eV per atom and volumes by 1.5% on average. Its competing phases and elements may have used one too. Put on one zero, their energies agreed within 0.13 meV per atom in nine of ten, but about one magnetic run in fifty ended in another state."}, "notes": ["A learned potential took the relaxation's first steps, and DFT finished it. No distortion of lower symmetry was looked for, except any that an order of spins or orbitals brings, so the crystal may be unstable against one.", "The values with spin–orbit coupling rest on a further run, with no atom moved. All the others leave it out.", "The hull is built from a list of measured and predicted phases of these elements, in the same method. Most of those were relaxed by a learned potential and then loosely by DFT, which in a few left the potential's cell as it was.", "In our tests the cohesive energies of 22 transition metals missed by 0.4 eV per atom on average, and a compound carries its elements' errors in proportion.", "The formation energy is relative to ω-Zr (lower in r²SCAN than its usual form), ferromagnetic fcc Ni and grey Sn.", "The relaxed crystal is itself among the listed phases, one from the Materials Project.", "In an intermetallic compound, boride, carbide or silicide of a transition metal, the gap in r²SCAN can be too wide as well as too narrow."], "caution": "Some of these results are doubtful; see the notes after them.", "structure": {"cell": {"a": 6.114}, "sites": [["Zr", "4a", 0, 0, 0], ["Ni", "4c", 0.25, 0.25, 0.25], ["Sn", "4b", 0.5, 0.5, 0.5]], "relaxed_in": "r²SCAN", "before_relaxation": {"source": "a calculated one from the Materials Project", "space_group": "F-43m", "cell": {"a": 6.115}, "sites": [["Zr", "4a", 0, 0, 0], ["Ni", "4c", 0.25, 0.25, 0.25], ["Sn", "4b", 0.5, 0.5, 0.5]]}}, "values": {"formation_energy_eV_per_atom": -0.754, "energy_above_hull_meV_per_atom": 0, "cohesive_energy_eV_per_atom": 5.29, "band_gap_eV": 0.61, "gap_is_direct": false, "least_direct_gap_eV": 1.16, "density_g_per_cm3": 7.81, "volume_Å3_per_atom": 19.05, "magnetic_order": "none", "formation_energy_with_spin_orbit_eV_per_atom": -0.754, "band_gap_with_spin_orbit_eV": 0.61, "least_direct_gap_with_spin_orbit_eV": 1.03, "dimensions_of_bonding": 3, "is_polar": false, "nearest_neighbours_Å": {"Ni–Sn": 2.65, "Zr–Ni": 2.65}, "neighbours": {"Zr": "4 Ni at 2.65 Å and 6 Sn at 3.06 Å", "Ni": "4 Sn at 2.65 Å and 4 Zr at 2.65 Å", "Sn": "4 Ni at 2.65 Å and 6 Zr at 3.06 Å"}, "lowest_mixture_of_other_formulas": [{"formula": "Ni2ZrSn", "space_group": "P6_3/mmc", "share_of_atoms": 0.667, "formation_energy_eV_per_atom": -0.526, "structure_is_from": "Alexandria"}, {"formula": "Zr5Sn4", "space_group": "P6_3/mcm", "share_of_atoms": 0.25, "formation_energy_eV_per_atom": -0.65, "structure_is_from": "the Materials Project"}, {"formula": "ZrSn2", "space_group": "Fddd", "share_of_atoms": 0.083, "formation_energy_eV_per_atom": -0.434, "structure_is_from": "the Materials Project"}], "energy_above_that_mixture_meV_per_atom": -204}, "measured": ["The measured least direct gap is about 1 eV, at 10 and 300 K, by optical reflectivity, on a single crystal (Fu et al., Advanced Science, 2019).", "The measured electron mass is 2.9 mₑ, a density-of-states mass, with all three valleys, at 17 K, by angle-resolved photoemission, on a single crystal doped with antimony (Fu et al., Advanced Science, 2019).", "The measured Debye temperature is 398 K, from speeds of sound (quoted by Shastri and Pandey, arXiv:1911.05680, 2019).", "The measured melting point is 1708 K (quoted by Gandi and Schwingenschlögl, Physical Chemistry Chemical Physics, 2016).", "The measured linear thermal expansion is 11 × 10⁻⁶/K, a mean over that range, from 323 to 673 K, by x-ray diffraction (quoted by Shastri and Pandey, arXiv:1911.05680, 2019). Expansion usually quickens as a crystal warms, so a value that takes in higher temperatures tends to lie above the one at 300 K.", "The measured thermal conductivity of the lattice is 18 W/(m K), at room temperature, on a single crystal (quoted by Gandi and Schwingenschlögl, Physical Chemistry Chemical Physics, 2016).", "Measured: band gap 0.46 eV (activation of high-temperature resistivity).", "Measured: band gap 0.5 eV (half-Heusler, single crystal, angle-resolved photoemission spectroscopy).", "Measured: density 7.81 g/cm³ (MgAgAs type, X-ray density, X-ray powder diffraction).", "Measured: smallest direct gap 1.0 eV (half-Heusler, single crystal, optical reflectivity with Kramers-Kronig analysis).", "Measured: volume 18.91 Å³/atom (diffraction).", "Measured: volume 19.04 Å³/atom (diffraction)."], "notes_on_the_results": {"notes": ["With a gap as narrow as this crystal's, r²SCAN can put the wrong valley lowest, as it does in Ge.", "The Ni₂ZrSn in the mixture lies 31 meV per atom below a measured form, which is in space group Fm-3m (COD 1539558).", "Learned potentials relaxed some other structures of this formula and put them higher, and DFT didn't calculate them, so one may still be lower. Of those with another symmetry than this one, the nearest are in space groups Pnma and P-62m, and are estimated to lie about 170 and 205 meV per atom higher.", "No moments survive from a start with parallel spins.", "The band gap is indirect, from Γ to X. The least direct gap lies at X."]}, "run_times": {"relaxation_and_ground_state": ["r²SCAN single point, 4 runs (3 atoms): from 4 s (6×6×6 k-mesh, spin-polarised) to 5 s (6×6×6 k-mesh) on 4 vCPUs (AMD EPYC), summing to 18 s.", "r²SCAN relaxation (3 atoms, 7×7×7 k-mesh, 4 steps): 4 s on 4 vCPUs (AMD EPYC).", "r²SCAN single point with band energies, 2 runs (3 atoms, 7×7×7 k-mesh): 4 s (bands at 6 k-points) and 6 s (bands at 84 k-points) on 4 vCPUs (AMD EPYC).", "r²SCAN+SOC single point with band energies (3 atoms, 6×6×6 k-mesh, bands at 9 k-points): 8 s on 4 vCPUs (AMD EPYC).", "Together these used 2.7 vCPU-minutes."]}}